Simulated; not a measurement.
{"formula": "PbS", "space_group": "Pnma", "property": "refractive index and optical absorption", "method": {"name": "r²SCAN+rVV10 by independent particles, moved to HSE06's gap, without excitons, local fields, phonons or spin–orbit coupling", "program": "dft", "known_error": "In our tests on 54 crystals with direct gaps over 1.2 eV, it missed the refractive index measured below the gap by 3% on average, while Abbe numbers were about a quarter too high, and absorption near the edge was often only half the measured."}, "notes": ["Local fields would lower the index and the absorption most for light polarised perpendicular to its layers. In our tests on four layered semiconductors, that index less the one within the layers was 0.2 to 0.6 too high, so a large birefringence may be half the real one, and a small one many times too small or of the wrong sign. If p, d or f levels of Pb form a band edge, spin–orbit coupling mixes them, which can shrink the spread between polarisations.", "The onsets share the error of HSE06's gap. In our tests on 56 compounds of Tl, Pb or Bi, HSE06 without spin–orbit coupling missed the measured gap by 0.5 eV on average, and was usually too wide.", "Coordinates of k are in the reciprocal axes of the conventional cell.", "The remaining notes are on the crystal's structure and ground state.", "Without spin–orbit coupling, the gap in r²SCAN+rVV10 of a compound of Pb, Bi or Po can be far wider than the real one, as it is in PbTe and Bi₂Te₃.", "With spin–orbit coupling a gap in r²SCAN+rVV10 is usually too narrow, so it needn't be nearer the real one than the gap without."], "caution": "Some of these results are doubtful; see the notes after them.", "values": {"refractive_index_at_long_wavelengths": 3.35, "electronic_permittivity": 11.2, "refractive_index_at_589_nm": 4.24, "refractive_index_at_589_nm_by_polarisation": {"along a": 3.85, "along b": 4.47, "along c": 4.37}, "birefringence_at_long_wavelengths": 0.27, "birefringence_at_589_nm": 0.621, "abbe_number": null, "onset_of_direct_absorption_at_1_per_μm_eV": 1.83, "onset_above_band_gap_eV": 0.14, "onset_of_direct_absorption_at_10_per_μm_eV": 2.25, "direct_absorption_at_589_nm_per_μm": 4.5, "efficiency_of_an_ideal_solar_cell_0.5_μm_thick_by_direct_absorption_percent": 23.9}, "measured": ["Measured on PbS (NaCl type, Fm-3m): electronic permittivity 18.4 (77 K).", "Measured on PbS (phase not stated): electronic permittivity 17.2 (optical frequency).", "Measured on PbS (rocksalt, Fm-3m): electronic permittivity 16.8 (300 K).", "Measured on PbS (Fm-3m): refractive index 4 (at 1000 nm).", "Measured on PbS (Fm-3m): refractive index 4.2 (at 1900 nm, 298 K).", "Measured on PbS (Fm-3m): refractive index 4.1.", "Measured on PbS (Fm-3m): refractive index 3.91.", "Measured on PbS (Fm-3m): refractive index 3.9 (at 589 nm).", "Measured on PbS (Fm-3m): refractive index 4.24 (at 1900 nm).", "Measured on PbS (Fm-3m): refractive index 4.2 (mean over infrared transmission region).", "Measured on PbS (galena, Fm-3m): refractive index 4.3 (single crystal, absorbing crystal).", "Measured on PbS (galena, Fm-3m): refractive index 4.3 (at 589 nm)."], "structure": {"cell": {"a": 11.773, "b": 4.202, "c": 4.236}, "sites": [["Pb", "4c", 0.1253, 0.25, 0.1369], ["S", "4c", 0.3566, 0.25, 0.0792]], "relaxed_in": "r²SCAN+rVV10", "starting_structure": "a calculated one from the Materials Project"}, "ground_state": {"method": "r²SCAN+rVV10", "program": "dft", "energy_above_hull_meV_per_atom": 14, "magnetic_order": "none"}, "notes_on_the_results": {"notes": ["Every transition is moved up by 0.28 eV, which makes the least direct gap 1.75 eV, as in HSE06. The band gap in HSE06 is 1.69 eV, and without phonons nothing is absorbed between the two.", "The transition across r²SCAN+rVV10's least direct gap, at a point near k = (0, 0, 0.41), is allowed: its Kane energy 2|p|²/m is 1.2 eV, as a mean over polarisations (0.00 along a, 0.00 along b and 3.6 along c).", "Some polarisation reaches 1 per μm at 1.78 eV, and at 2.19 eV all of them do, a spread of 0.41 eV. By axis, it is first reached at 2.19 eV along a, 1.83 eV along b and 1.78 eV along c.", "Up to 9 eV, the mean ε₂, smoothed, has a peak of 23 at 3.7 eV.", "Light of 589 nm lies above the direct gap, so the index there is the real part of a complex one, which we haven't tested and which can change fast with the wavelength. The mean index rises by 0.4227 from 656 to 486 nm, for an Abbe number of 7.7, which doesn't count, since the crystal absorbs at or near those wavelengths.", "Sunlight (AM1.5G) offers 22.7 mA/cm² above the band gap of 1.69 eV, of which a film 500 nm thick on a mirror, with no reflection at its front, absorbs 18.7. With only the radiative loss of a perfect absorber with that gap, a film's efficiency would be 23.9%.", "Spin–orbit coupling, which is left out, narrows the least direct gap by 0.43 eV, and may move the onsets by as much. The absorption at 589 nm could then be much stronger. A solar cell's efficiency could be far from this one.", "The remaining notes are on the crystal's structure and ground state.", "Started from a learned potential's guess instead, DFT relaxes the crystal into another form, with space group Fm-3m and 26.22 Å³ per atom, which is 14 meV per atom lower.", "The crystal lies 14 meV per atom above another structure of this formula, a measured one (COD 9013402) in space group Fm-3m."]}, "run_times": {"this_property": ["HSE06 single point with band energies (8 atoms, 96 k-points, bands at 9 k-points): 2.1 min on 16 vCPUs (AMD EPYC).", "r²SCAN+rVV10 single point with independent-particle optics, 2 runs (8 atoms, 80 k-points): 12 s (1 k-point for the optics, 13 empty bands) and 2.3 min (39 empty bands) on 4 vCPUs (AMD EPYC).", "Together these used 44 vCPU-minutes."]}}